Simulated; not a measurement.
{"formula": "Ag2WS4", "space_group": "P-42m", "property": "electric field gradients and quadrupole couplings", "method": {"name": "r²SCAN+rVV10", "program": "dft", "known_error": "In our tests on 74 crystals, 83 quadrupole couplings of various elements lay typically 10% from the measured ones, and within 25% four times in five, though small ones can be far off."}, "notes": ["The gradients are for atoms at rest. Vzz is the tensor's principal value of largest size. A coupling is the size of eQVzz/h, for the isotope's tabulated quadrupole moment Q (Stone, IAEA, INDC(NDS)-0833, 2021).", "Spin–orbit coupling is left out, which can move the gradients at and beside W. In our tests it moved some heavy elements' by next to nothing, and Bi's in Bi₂Se₃ by over half.", "We haven't compared a gradient at W with measurement, so the known error doesn't cover it.", "The remaining notes are on the crystal's structure and ground state.", "r²SCAN+rVV10 puts Cu's and Ag's filled d levels too high, so such a compound's gap is typically 0.6 to 1.1 eV too narrow, and can close."], "values": {"sites": {"Ag": {"Vzz_1e21_V_per_m2": -5.29, "asymmetry": 0.14}, "W": {"Vzz_1e21_V_per_m2": -10.7, "asymmetry": 0.0}, "S": {"Vzz_1e21_V_per_m2": -3.53, "asymmetry": 0.72, "Vzz_axis": "at 63° to its shortest bond (to W)", "isotope": "33S", "quadrupole_coupling_size_MHz": 5.92, "highest_NQR_line_MHz": 3.21}}}, "structure": {"cell": {"a": 5.859, "c": 5.283}, "sites": [["Ag", "2e", 0.5, 0, 0], ["W", "1a", 0, 0, 0], ["S", "4n", 0.2129, 0.2129, 0.2614]], "relaxed_in": "r²SCAN+rVV10", "starting_structure": "a guess, made by putting other elements into another crystal's structure, and relaxing or resizing it with learned potentials"}, "ground_state": {"method": "r²SCAN+rVV10", "program": "dft", "energy_above_hull_meV_per_atom": 128, "magnetic_order": "none"}, "notes_on_the_results": {"notes": ["By Löwdin's projections, S's p orbital along the axis of Vzz holds 1.57 electrons, and the two across it 1.50 each on average. These counts move charge from anions to cations, so they compare only between sites with like neighbours, and to about 0.03 electron. In our tests an imbalance of under 0.2 electron followed the gradient poorly.", "The remaining notes are on the crystal's structure and ground state.", "Another structure of this formula, one built by analogy with a form of Cu₂WS₄, in space group I-42m, lies 21 meV per atom below the crystal."]}, "run_times": {"this_property": ["r²SCAN+rVV10 single point with electric field gradients (7 atoms, 200 k-points): 8 s on 4 vCPUs (AMD EPYC).", "r²SCAN+rVV10 single point (7 atoms, 200 k-points): 12 s on 4 vCPUs (AMD EPYC).", "Together these used 80 vCPU-seconds."]}}